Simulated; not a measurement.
{"formula": "Tl4SnS4", "space_group": "P2_1/c", "property": "effective masses", "method": {"name": "r²SCAN+rVV10 without spin–orbit coupling or phonons, as the bare bands' conductivity masses, averaged over each edge's carriers at 300 K", "program": "The DFT code and BoltzTraP2 26.3.1", "known_error": "Without spin–orbit coupling, masses in compounds of Tl, Pb, Bi, Po or At can be far off, and in our tests on two lead chalcogenides were about four times the measured ones or more."}, "notes": ["A carrier's mass is the harmonic mean over directions.", "The distance to the next band is the least at one k-point, among the states within 0.1 eV of the edge.", "Spin–orbit coupling on its heavy atoms can change the masses markedly.", "Coordinates of k are in the reciprocal axes of the conventional cell.", "The remaining notes are on the crystal's structure and ground state.", "The gap in r²SCAN+rVV10 is typically 20 to 30% too narrow, by our tests.", "With spin–orbit coupling a gap in r²SCAN+rVV10 is usually too narrow, so it needn't be nearer the real one than the gap without."], "caution": "The crystal's structure or ground state is in some doubt; see the notes after the results.", "structure": {"cell": {"a": 8.313, "b": 8.215, "c": 15.312, "beta": 103.65}, "sites": [["Tl", "4e", 0.0269, 0.0184, 0.1227], ["Tl", "4e", 0.1996, 0.101, 0.6344], ["Tl", "4e", 0.3903, 0.6731, 0.6129], ["Tl", "4e", 0.3964, 0.7032, 0.3609], ["Sn", "4e", 0.2084, 0.1157, 0.3793], ["S", "4e", 0.0559, 0.6869, 0.2171], ["S", "4e", 0.1762, 0.6196, 0.9674], ["S", "4e", 0.3025, 0.1481, 0.9687], ["S", "4e", 0.405, 0.0545, 0.2913]], "relaxed_in": "r²SCAN+rVV10", "starting_structure": "a measured one from the Crystallography Open Database"}, "values": {"electron_mass_mₑ": 0.68, "electron_masses_by_direction_mₑ": {"at 3° from [101]": 0.44, "along b": 0.71, "at 21° from a": 1.3}, "electron_density_of_states_mass_mₑ": 1.5, "effective_density_of_conduction_states_at_300_K_per_cm3": 4.7e+19, "conduction_bottom_at": "near k = (0.46, 0.34, 0.01)", "distance_to_the_next_conduction_band_eV": 0.0, "hole_mass_mₑ": 1.6, "hole_masses_by_direction_mₑ": {"at 27° from [101]": 1.4, "along b": 1.5, "at 7° from [10−1]": 1.8}, "hole_density_of_states_mass_mₑ": 3.2, "effective_density_of_valence_states_at_300_K_per_cm3": 1.5e+20, "valence_top_at": "near k = (0.2, 0.17, −0.05)", "distance_to_the_next_valence_band_eV": 0.03}, "ground_state": {"method": "r²SCAN+rVV10", "program": "dft", "energy_above_hull_meV_per_atom": 0, "magnetic_order": "none"}, "notes_on_the_results": {"notes": ["The remaining notes are on the crystal's structure and ground state.", "The ground state's band edges weren't searched for again with spin–orbit coupling, so its gap with that may be too wide."]}, "run_times": {"this_property": ["r²SCAN+rVV10 single point with band energies, 7 runs (36 atoms, 12 k-points): from 14 s (bands at 22 k-points) to 2.5 min (bands at 320 k-points) on 16 vCPUs (AMD EPYC), summing to 10 min.", "BoltzTraP2, band interpolation and Boltzmann transport (36 atoms, 10 bands, 678 irreducible k-points): 12 s on 4 vCPUs (AMD EPYC).", "Together these used 2.7 vCPU-hours."]}}